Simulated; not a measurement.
{"formula": "ScCu2In", "space_group": "Fm-3m", "property": "relaxed structure and formation energy", "method": {"name": "r²SCAN", "program": "dft", "known_error": "On alloys and other crystals with few anions or none in our tests, it missed measured formation enthalpies by 0.05 eV per atom and volumes by 1.5% on average."}, "notes": ["A learned potential took the relaxation's first steps, and DFT finished it. No distortion of lower symmetry was looked for, except any that an order of spins or orbitals brings, so the crystal may be unstable against one.", "The hull is built from a list of measured and predicted phases of these elements, in the same method. Most of those were relaxed by a learned potential and then loosely by DFT, which in a few left the potential's cell as it was.", "In our tests the cohesive energies of 22 transition metals missed by 0.4 eV per atom on average, and a compound carries its elements' errors in proportion.", "The states at the Fermi level are averaged over about 0.1 eV.", "The formation energy is relative to hcp Sc (ferromagnetic in r²SCAN, unlike the real metal; the moments lower it by about 40 meV per atom), fcc Cu and tetragonal In.", "Our list of phases has no other structure of this formula, so none was compared."], "values": {"formation_energy_eV_per_atom": -0.357, "energy_above_hull_meV_per_atom": 9, "cohesive_energy_eV_per_atom": 3.91, "band_gap_eV": 0.0, "states_at_fermi_level_per_eV_per_atom": 0.36, "unenhanced_sommerfeld_coefficient_mJ_per_K2_per_mol_of_atoms": 0.84, "density_g_per_cm3": 7.4, "volume_Å3_per_atom": 16.09, "magnetic_order": "none", "dimensions_of_bonding": 3, "is_polar": false, "nearest_neighbours_Å": {"Cu–In": 2.75, "Sc–Cu": 2.75}, "neighbours": {"Sc": "8 Cu at 2.75 Å and 6 In at 3.18 Å", "Cu": "4 In at 2.75 Å, 4 Sc at 2.75 Å and 6 Cu at 3.18 Å", "In": "8 Cu at 2.75 Å and 6 Sc at 3.18 Å"}, "lowest_mixture_of_other_formulas": [{"formula": "ScCuIn", "space_group": "P-62m", "share_of_atoms": 0.5, "formation_energy_eV_per_atom": -0.431, "structure_is_by_analogy": true}, {"formula": "ScCu4In", "space_group": "F-43m", "share_of_atoms": 0.5, "formation_energy_eV_per_atom": -0.3, "structure_is_from": "the Materials Project"}], "energy_above_that_mixture_meV_per_atom": 9}, "measured": ["Measured at an unlisted temperature: a = 6.362 Å (Dopovidi Akademii Nauk Ukrains'koi RSR, Seriya B: Geologichni, Khimichni ta Biologichni Nauki, page 34, 1984; COD 1524629). The relaxed volume is the same.", "Measured: volume 16.09 Å³/atom (diffraction)."], "structure": {"cell": {"a": 6.362}, "sites": [["Sc", "4a", 0, 0, 0], ["Cu", "8c", 0.25, 0.25, 0.25], ["In", "4b", 0.5, 0.5, 0.5]], "relaxed_in": "r²SCAN", "before_relaxation": {"source": "a measured one from the Crystallography Open Database", "space_group": "Fm-3m", "cell": {"a": 6.362}, "sites": [["Sc", "4a", 0, 0, 0], ["Cu", "8c", 0.25, 0.25, 0.25], ["In", "4b", 0.5, 0.5, 0.5]]}}, "notes_on_the_results": {"notes": ["The relaxed crystal is itself among the listed phases, one from the Materials Project, and the Materials Project or the COD lists a sample in its space group.", "No lower state came from starting with parallel spins."]}, "run_times": {"relaxation_and_ground_state": ["r²SCAN single point, 4 runs (4 atoms): from 1 s (8×8×8 k-mesh, light settings) to 11 s (8×8×8 k-mesh, spin-polarised, light settings) on 4 vCPUs, summing to 32 s.", "r²SCAN relaxation, 2 runs (4 atoms, 4 steps): 7 s (9×9×9 k-mesh) and 57 s (15×15×15 k-mesh) on 4 vCPUs (Intel Xeon).", "r²SCAN single point with band energies (4 atoms, 9×9×9 k-mesh, bands at 132 k-points): 6 s on 4 vCPUs (AMD EPYC).", "Together these used 6.8 vCPU-minutes."]}}